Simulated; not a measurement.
{"material": "amorphous SiO₂/largely crystalline HfO₂ with an oxide layer of 50% In and 50% Nd", "family": "dipole layers between amorphous silica and largely crystalline hafnia", "design": {"dopant": "Nd", "codopant": "In", "share": 50}, "added_cations_1e14_per_cm2": {"In": 3.63, "Nd": 3.63}, "method": "Learned potentials made this structure. NEP89 quenched the two films, and PET-MAD relaxed them, and then, with every mass set to 25 u, melted the middle of the stack at 5000 K, held it at 3200 K for 4.5 ps, cooled it to 1400 K in 9 ps and then to 100 K, and relaxed it. r²SCAN in our DFT code at 500 eV (PAW, Γ point, dipole correction) then relaxed it for up to 12 steps, towards 0.12 eV/Å. Atoms tagged 0 stayed where the potentials put them, and those tagged 2 moved as one body. The undoped stacks' and crystalline oxides' values were calculated beforehand in our DFT code, with the same PAW files. A threshold shift is the vacuum step of a blank, which is the same stack with a layer of HfO₂, less this stack's. The learned potential is poor for open 4f shells, so it melted La in place of Nd, and only the DFT relaxation tells the two apart. There Nd is trivalent, with its 4f electrons held in the core, so their levels are left out of the gap.", "check_against_measurements": "This method missed its check: for six elements, differences between mean shifts were 0.32 V off, where 0.25 was allowed and predicting no change gives 0.44. That supports a large change's direction, and not its size. The other quantities are unchecked. No measured shift was compared for In. No measured shift was compared for Nd.", "limits": "There is no silicon channel, gate metal or fixed charge, and the layer was put at the interface by hand. The potentials have no explicit long-range electrostatics. PET-MAD's energies favour large dipoles more than r²SCAN's do, so it probably exaggerates differences between layers. The slab's free faces can set its gap. The melt's height is fixed by an assumed volume for each oxide, which the added thickness mostly repeats.", "note": "This is one small glass. Its step scatters from glass to glass by 0.6 to 1.2 V, depending on the layer, so only the mean of many is a prediction. A state's shares are as our DFT code divides it among the atoms, and another division would give other shares.", "caution": "Some of these results are doubtful; see the notes after them.", "zero_of_the_shifts": "The blank only adds HfO₂ to HfO₂, which should shift nothing, yet its vacuum step lies 0.26 ± 0.05 V from that of the stack with no layer, for an unknown cause. So the zero of these shifts is unsure by about that much, and those from the blank were mostly more negative than the measured ones.", "threshold_shift_of_all_cells_V": {"mean": -0.443, "standard_error": 0.072, "cells": 127, "mean_from_the_stack_with_no_layer": -0.181}, "r2SCAN": {"vacuum_step_hafnia_less_silica_eV": -1.832, "slab_gap_eV": 2.938, "highest_filled_state_shares": {"O": 0.95, "Si": 0.05, "Hf": 0.0, "In": 0.0, "Nd": 0.0}, "lowest_empty_state_shares": {"O": 0.51, "Si": 0.02, "Hf": 0.04, "In": 0.41, "Nd": 0.02}, "threshold_shift_V": 0.742, "largest_force_left_eV_per_angstrom": 0.098, "dopants": {"In": {"effective_coordination_number": 4.13, "oxygen_bond_angstrom": 2.078, "share_of_its_oxygens_on_Si": 0.4, "share_of_its_oxygens_on_Hf": 0.53}, "Nd": {"effective_coordination_number": 5.94, "oxygen_bond_angstrom": 2.433, "share_of_its_oxygens_on_Si": 0.46, "share_of_its_oxygens_on_Hf": 0.62}}, "Si_O_Si_bridges": 42, "oxygens_on_one_Si": 12, "O_O_bonds": 0}, "structure_from_the_learned_potentials": {"cell_angstrom": [10.5, 10.5, 29.0], "elements": "O O O Si O O Si Si O O O O O O Si O O Si Si O O O Si O O Si Si Si Si O O O Si Si O O O O O O O O O Si O Si O O O O O O Si Si Si O Si O Si O Si O O Si O Si Si O O O O O O O Hf Hf O O O Hf O O O Hf O Hf Hf O O O O Hf O Hf O O Hf O Hf O Hf O O Hf O Hf O O O O O O Hf O O O O Hf Hf Hf O O O O O Hf O Hf O O O Hf Hf Hf O O Hf O Hf O O O O O O O O In O O O Nd O O In O Nd In O In Nd O Nd O", "tags": "01010100010011000111100111110000001010000111001100110011100000001111001121211112211112222111111121111222212212222111221122211112121121122122112111111111111111111111", "positions_angstrom": [[1.491, 1.993, 8.643], [1.124, 3.408, 11.685], [9.067, 2.102, 5.137], [4.925, 8.412, 11.889], [9.126, 8.83, 7.294], [3.729, 8.572, 15.542], [10.117, 4.784, 8.018], [3.852, 3.66, 6.306], [1.049, 8.034, 7.361], [4.635, 8.348, 10.294], [8.272, 7.332, 5.294], [5.706, 0.946, 7.864], [7.314, 2.224, 9.541], [0.353, 10.139, 8.814], [5.2, 6.271, 6.92], [8.322, 10.027, 5.099], [3.523, 3.583, 7.866], [0.597, 0.994, 9.614], [9.408, 5.583, 15.972], [8.562, 5.348, 17.392], [8.427, 9.112, 12.078], [2.605, 4.09, 5.393], [10.39, 8.672, 8.297], [1.464, 0.842, 10.989], [0.798, 6.06, 11.413], [8.352, 2.206, 10.812], [7.363, 10.024, 11.364], [0.852, 4.655, 10.648], [1.323, 4.971, 5.768], [8.034, 4.657, 5.49], [4.728, 7.453, 5.914], [4.507, 6.543, 8.368], [7.152, 0.854, 8.615], [3.943, 8.838, 6.21], [2.301, 7.567, 9.821], [4.949, 4.838, 6.216], [2.123, 4.554, 9.674], [9.481, 3.463, 7.314], [6.614, 1.457, 5.418], [8.233, 0.871, 7.396], [0.058, 4.29, 5.028], [7.294, 10.129, 9.706], [6.247, 6.508, 16.007], [3.712, 7.823, 9.054], [1.112, 4.947, 7.396], [1.286, 8.006, 5.749], [9.696, 1.612, 10.127], [3.361, 2.504, 10.4], [4.82, 10.1, 5.783], [6.773, 6.34, 7.181], [10.078, 4.579, 9.617], [10.231, 7.733, 9.6], [9.26, 3.594, 5.697], [5.319, 1.043, 6.273], [2.627, 3.133, 9.075], [1.732, 7.255, 14.222], [2.231, 2.158, 11.546], [9.29, 6.03, 7.379], [9.034, 8.709, 5.67], [0.013, 8.662, 5.02], [8.076, 6.075, 6.297], [2.578, 8.879, 5.36], [1.52, 6.485, 5.271], [8.101, 0.973, 5.773], [5.849, 9.786, 12.015], [2.732, 8.542, 14.202], [0.923, 7.574, 10.734], [0.753, 8.589, 11.927], [3.565, 8.89, 7.789], [4.25, 2.17, 5.877], [7.516, 2.305, 18.056], [8.564, 3.407, 11.851], [6.877, 5.369, 23.273], [0.208, 1.631, 13.795], [4.165, 5.606, 23.373], [4.125, 4.992, 19.579], [6.102, 0.218, 19.926], [0.454, 5.15, 16.06], [0.728, 10.272, 19.939], [4.282, 1.704, 23.413], [8.189, 0.255, 23.415], [3.648, 8.637, 12.861], [4.375, 3.428, 17.931], [9.22, 5.757, 19.529], [5.514, 8.848, 17.657], [6.946, 7.297, 22.587], [1.383, 3.562, 21.804], [5.243, 7.319, 23.806], [10.463, 3.487, 23.392], [7.596, 1.927, 14.98], [2.924, 5.826, 17.846], [7.957, 0.652, 16.533], [8.896, 0.068, 18.499], [4.143, 10.322, 16.663], [8.265, 1.292, 21.065], [0.177, 2.104, 18.297], [9.539, 9.077, 23.208], [2.669, 6.626, 20.425], [5.487, 1.902, 18.756], [5.359, 6.268, 18.637], [1.995, 1.386, 14.618], [8.005, 8.055, 23.98], [8.292, 6.179, 21.442], [9.155, 5.106, 22.967], [5.672, 1.953, 21.98], [4.643, 9.305, 19.582], [2.696, 2.113, 22.331], [4.875, 5.394, 21.558], [5.77, 1.041, 16.912], [2.311, 5.019, 22.81], [2.96, 10.496, 23.572], [8.464, 9.01, 21.498], [6.367, 3.875, 21.825], [8.51, 3.932, 20.021], [1.731, 9.813, 14.312], [4.104, 0.768, 14.897], [10.238, 6.766, 23.453], [4.154, 8.933, 23.042], [4.418, 7.07, 17.052], [0.56, 0.136, 17.7], [4.612, 3.654, 23.887], [5.473, 0.014, 23.533], [8.0, 3.294, 22.871], [3.947, 0.492, 18.702], [0.085, 7.34, 20.26], [9.037, 2.136, 19.423], [2.488, 3.808, 20.059], [9.366, 1.798, 22.75], [8.341, 7.606, 18.857], [0.187, 0.349, 23.36], [3.952, 5.838, 15.371], [9.568, 9.021, 19.732], [6.809, 0.114, 21.907], [1.601, 7.129, 18.791], [8.635, 4.532, 14.965], [2.858, 7.347, 23.268], [1.668, 0.217, 21.839], [3.041, 1.917, 12.898], [1.275, 6.824, 22.061], [5.78, 8.768, 21.639], [0.236, 1.95, 21.21], [0.041, 5.1, 21.393], [0.817, 8.793, 22.176], [0.459, 5.423, 18.647], [5.703, 7.093, 12.394], [3.364, 9.592, 21.194], [2.204, 3.3, 15.252], [9.108, 2.862, 13.782], [0.37, 8.621, 17.965], [7.522, 9.472, 15.733], [3.191, 8.435, 18.272], [1.824, 3.617, 17.67], [9.189, 7.128, 15.511], [5.787, 3.94, 14.177], [2.065, 5.323, 14.822], [9.928, 0.347, 16.099], [6.626, 4.067, 16.436], [5.543, 5.977, 14.026], [2.216, 0.751, 16.695], [7.632, 7.8, 16.911], [5.533, 1.762, 13.491], [7.612, 1.101, 11.85], [9.986, 8.964, 13.769], [5.738, 3.62, 19.952]]}, "structure_after_r2SCAN": {"cell_angstrom": [10.5, 10.5, 29.0], "elements": "O O O Si O O Si Si O O O O O O Si O O Si Si O O O Si O O Si Si Si Si O O O Si Si O O O O O O O O O Si O Si O O O O O O Si Si Si O Si O Si O Si O O Si O Si Si O O O O O O O Hf Hf O O O Hf O O O Hf O Hf Hf O O O O Hf O Hf O O Hf O Hf O Hf O O Hf O Hf O O O O O O Hf O O O O Hf Hf Hf O O O O O Hf O Hf O O O Hf Hf Hf O O Hf O Hf O O O O O O O O In O O O Nd O O In O Nd In O In Nd O Nd O", "tags": "01010100010011000111100111110000001010000111001100110011100000001111001121211112211112222111111121111222212212222111221122211112121121122122112111111111111111111111", "positions_angstrom": [[1.491, 1.993, 8.643], [1.218, 3.421, 11.677], [9.067, 2.102, 5.137], [5.037, 8.357, 11.771], [9.126, 8.83, 7.294], [3.827, 8.425, 15.303], [10.117, 4.784, 8.018], [3.852, 3.66, 6.306], [1.049, 8.034, 7.361], [4.718, 8.408, 10.188], [8.272, 7.332, 5.294], [5.706, 0.946, 7.864], [7.307, 2.234, 9.511], [0.366, 10.132, 8.805], [5.2, 6.271, 6.92], [8.322, 10.027, 5.099], [3.523, 3.583, 7.866], [0.614, 0.983, 9.602], [9.524, 5.422, 15.708], [8.703, 5.113, 17.124], [8.545, 9.137, 12.07], [2.605, 4.09, 5.393], [10.39, 8.672, 8.297], [1.502, 0.842, 10.96], [0.84, 6.053, 11.404], [8.369, 2.214, 10.748], [7.464, 9.999, 11.34], [0.891, 4.657, 10.631], [1.323, 4.971, 5.768], [8.034, 4.657, 5.49], [4.728, 7.453, 5.914], [4.507, 6.543, 8.368], [7.152, 0.854, 8.615], [3.943, 8.838, 6.21], [2.348, 7.55, 9.823], [4.949, 4.838, 6.216], [2.15, 4.566, 9.651], [9.481, 3.463, 7.314], [6.614, 1.457, 5.418], [8.233, 0.871, 7.396], [0.058, 4.29, 5.028], [7.354, 10.126, 9.686], [6.402, 6.293, 15.706], [3.733, 7.83, 9.037], [1.112, 4.947, 7.396], [1.286, 8.006, 5.749], [9.709, 1.6, 10.092], [3.403, 2.5, 10.325], [4.82, 10.1, 5.783], [6.773, 6.34, 7.181], [10.107, 4.575, 9.616], [10.264, 7.717, 9.59], [9.26, 3.594, 5.697], [5.319, 1.043, 6.273], [2.62, 3.136, 9.05], [1.737, 7.164, 14.112], [2.304, 2.147, 11.484], [9.29, 6.03, 7.379], [9.034, 8.709, 5.67], [0.013, 8.662, 5.02], [8.076, 6.075, 6.297], [2.578, 8.879, 5.36], [1.52, 6.485, 5.271], [8.101, 0.973, 5.773], [5.944, 9.74, 11.977], [2.777, 8.412, 14.005], [0.965, 7.569, 10.719], [0.815, 8.587, 11.897], [3.565, 8.89, 7.789], [4.25, 2.17, 5.877], [7.67, 2.149, 17.746], [8.592, 3.432, 11.747], [7.064, 5.189, 22.915], [0.411, 1.681, 13.662], [4.352, 5.426, 23.015], [4.311, 4.797, 19.216], [6.304, 0.013, 19.577], [0.531, 4.843, 15.687], [0.89, 10.119, 19.589], [4.469, 1.523, 23.054], [8.376, 0.074, 23.057], [3.708, 8.464, 12.678], [4.553, 3.248, 17.589], [9.403, 5.569, 19.188], [5.707, 8.646, 17.31], [7.134, 7.116, 22.229], [1.57, 3.382, 21.446], [5.43, 7.139, 23.448], [10.65, 3.306, 23.034], [7.757, 1.844, 14.786], [3.07, 5.641, 17.436], [8.111, 0.473, 16.24], [9.067, -0.092, 18.157], [4.291, 10.146, 16.39], [8.452, 1.106, 20.715], [0.316, 1.961, 17.909], [9.726, 8.896, 22.85], [2.845, 6.432, 20.062], [5.652, 1.709, 18.434], [5.492, 6.107, 18.304], [2.18, 1.294, 14.434], [8.193, 7.874, 23.622], [8.479, 5.999, 21.084], [9.342, 4.926, 22.609], [5.859, 1.773, 21.622], [4.845, 9.089, 19.258], [2.883, 1.932, 21.973], [5.062, 5.213, 21.2], [5.966, 0.804, 16.626], [2.498, 4.838, 22.452], [3.147, 10.315, 23.214], [8.651, 8.83, 21.14], [6.554, 3.694, 21.467], [8.674, 3.75, 19.719], [1.837, 9.721, 14.168], [4.26, 0.588, 14.651], [10.425, 6.586, 23.095], [4.342, 8.753, 22.684], [4.558, 6.876, 16.664], [0.724, -0.02, 17.373], [4.799, 3.473, 23.529], [5.66, -0.166, 23.175], [8.187, 3.113, 22.513], [4.133, 0.291, 18.417], [0.274, 7.165, 19.907], [9.214, 1.972, 19.087], [2.65, 3.627, 19.686], [9.554, 1.618, 22.392], [8.524, 7.433, 18.522], [0.374, 0.168, 23.002], [4.074, 5.794, 14.91], [9.746, 8.835, 19.378], [6.996, -0.067, 21.549], [1.782, 6.953, 18.434], [8.651, 4.508, 14.656], [3.045, 7.166, 22.91], [1.856, 0.036, 21.481], [3.222, 1.874, 12.754], [1.462, 6.644, 21.703], [5.967, 8.587, 21.281], [0.408, 1.79, 20.843], [0.23, 4.92, 21.027], [1.004, 8.612, 21.818], [0.631, 5.25, 18.279], [5.869, 7.039, 12.172], [3.545, 9.402, 20.845], [2.494, 3.187, 15.09], [9.263, 2.815, 13.605], [0.56, 8.461, 17.628], [7.728, 9.308, 15.365], [3.384, 8.249, 17.962], [1.977, 3.468, 17.36], [9.376, 7.002, 15.355], [5.912, 3.768, 13.966], [2.182, 5.177, 14.518], [10.088, 0.1, 15.751], [6.819, 3.882, 16.156], [5.769, 5.784, 13.702], [2.397, 0.65, 16.476], [7.705, 7.668, 16.618], [5.665, 1.644, 13.293], [7.65, 1.099, 11.797], [10.079, 8.84, 13.791], [5.909, 3.432, 19.612]]}, "notes_on_the_results": {"known_limit": "Where our DFT code holds a lanthanide's 4f shell in the core, it uses pslibrary's PAW files with an added f projector. That projector was set by agreement with VASP, so a repeat in VASP isn't wholly independent. "}, "run_times": ["melt and quench of 2 cells with the learned potential PET-MAD, 64 runs (164 atoms): 2,757 to 4,960 s each on 4 vCPUs (AMD EPYC, Intel Xeon).", "r²SCAN relaxation in our DFT code, 127 runs (164 atoms): 118 to 1,465 s each on 16 vCPUs (AMD EPYC, Intel Xeon).", "HSE06 single point in our DFT code, 4 runs (164 atoms): 840 to 1,235 s each on 16 vCPUs (Intel Xeon)."]}